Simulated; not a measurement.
{"formula": "La3Ni3Bi4", "space_group": "I-43d", "property": "optical response and colour of a metal", "method": {"name": "r²SCAN", "program": "dft", "known_error": "In our tests on 21 metals, its reflectance near 633 nm missed the measured one by 4 percentage points in the median, but by 19 to 28 in copper, TiN and AuAl₂, and in an earlier test by 38 in VN."}, "notes": ["The spectrum is that of independent particles, without local fields or spin–orbit coupling. The free electrons' damping isn't calculated, but taken as 0.1 eV. The transitions between bands are smeared by 0.1 eV, and their lifetimes, which would smooth peaks and dips, are left out.", "A reflectance is a flat surface's at normal incidence, and the colour is that of its mirror reflection in daylight. They and ε are means over polarisations. The film is free-standing and has that mean ε, and the sunlight is AM1.5G. The sphere is far smaller than the wavelength, and a value for a range is a mean over photon energy. The dip is the lowest clear local minimum from 390 to 750 nm, and its place is only rough.", "r²SCAN misplaces the f levels of La, so the transitions from or to them are unreliable.", "The lowest plasmon is taken as the first energy at which ε₁ rises through zero with an ε₂ under 2, or under 5 if that zero is sharp. The strongest peak of energy loss can lie far higher. Over 8 eV ε₁ often grazes zero, so the plasmon can be many eV wide, and another zero could have counted. Its energy hasn't been tested against measurement."], "structure": {"cell": {"a": 9.957}, "sites": [["La", "12a", 0.375, 0, 0.25], ["Ni", "12b", 0.875, 0, 0.25], ["Bi", "16c", 0.0752, 0.0752, 0.0752]], "relaxed_in": "r²SCAN", "starting_structure": "a calculated one from the Materials Project"}, "values": {"unscreened_plasma_energy_of_free_electrons_eV": 1.39, "lowest_plasmon_eV": 13.03, "interband_onset_eV": null, "reflectance_percent": {"450 nm": 46, "550 nm": 45, "633 nm": 46, "650 nm": 45}, "permittivity_at_633_nm": {"ε1": 12, "ε2": 17}, "dip_in_reflectance": {"wavelength_nm": 410, "reflectance_percent": 42}, "interband_ε2": {"0.5 eV": 68, "0.75 eV": 23, "1 eV": 13, "1.25 eV": 12, "1.5 eV": 10, "2 eV": 18, "3 eV": 13, "5 eV": 9.2}, "colour_CIELAB": {"L*": 73, "a*": 0, "b*": 0, "C*": 0}, "sunlight_absorbed_by_an_opaque_piece_percent": 54, "daylight_through_a_10_nm_film_percent": 26, "absorption_of_a_small_sphere_in_water_um2_per_um3": {"400 to 700 nm": 11, "700 to 1350 nm": 6.3}, "mean_interband_ε2_from_800_to_2500_nm": 20}, "ground_state": {"method": "r²SCAN", "program": "dft", "energy_above_hull_meV_per_atom": 83, "magnetic_order": "none"}, "notes_on_the_results": {"notes": ["The mean ε₁ first rises through zero at 0.99 eV, but with an ε₂ of 13 that is too damped to count as a plasmon. The lowest zero that is sharp, or has little loss, is the plasmon at 13.03 eV.", "Up to 8 eV, the mean ε₂ of the transitions between bands has local peaks of 17 at 2.4 eV and 18 at 3.7 eV. It is already over 1 at 0.3 eV, the lowest energy that is looked at, so no onset is given. A clear window, in which it stays under 1 just above the plasmon, is looked for only where the plasmon lies under 5 eV.", "Between 0.5 and 5 eV, a small sphere of it in water absorbs with its most prominent peak at 1.31 eV, where its cross-section for each volume is 7.5 μm² per μm³ and ε is 5.7 + 11i. By 5 eV that cross-section has risen further, to 58. The sphere's plasmon needs ε₁ near −3.5 and a small ε₂."]}, "run_times": {"this_property": ["r²SCAN single point with independent-particle optics (20 atoms, 5×5×5 k-mesh, 387 bands, k·p interpolation between the k-points): 1.9 min on 4 vCPUs (AMD EPYC)."]}}